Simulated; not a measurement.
{"formula": "Cr5(PO4)4", "space_group": "P-1", "property": "band gap", "method": {"name": "HSE06, without phonons or spin–orbit coupling", "program": "dft", "known_error": "In our tests on 44 magnetic insulators of 3d metals, HSE06 missed the measured gap, mostly an edge of absorption, by 0.7 eV on average, and was usually too wide."}, "notes": ["The least direct gap is taken within one spin.", "HSE06's band edges were sought on its k-mesh, at points where the ground state's bands lie at or near their edges, and where its own levels pointed to a narrower gap. So a place that symmetry doesn't fix is usually taken from those bands, and is only rough.", "Excitations within a partly filled d shell can absorb light far below this gap.", "Coordinates of k are in the reciprocal axes of the conventional cell.", "The remaining notes are on the crystal's structure and ground state.", "r²SCAN+U can choose the wrong magnetic order, or give one to a crystal that really has none."], "caution": "The crystal's structure or ground state is in some doubt; see the notes after the results.", "structure": {"cell": {"a": 5.111, "b": 7.924, "c": 8.124, "alpha": 112.59, "beta": 92, "gamma": 98.46}, "sites": [["Cr", "1a", 0, 0, 0], ["Cr", "2i", 0.1127, 0.2556, 0.7659], ["Cr", "2i", 0.3711, 0.5874, 0.3476], ["P", "2i", 0.1296, 0.1941, 0.4193], ["P", "2i", 0.3606, 0.6939, 0.9711], ["O", "2i", 0.044, 0.0039, 0.2635], ["O", "2i", 0.0941, 0.7487, 0.4552], ["O", "2i", 0.1971, 0.6556, 0.1137], ["O", "2i", 0.2656, 0.8358, 0.9149], ["O", "2i", 0.2354, 0.3363, 0.3482], ["O", "2i", 0.3356, 0.1759, 0.5579], ["O", "2i", 0.3248, 0.504, 0.8024], ["O", "2i", 0.3419, 0.2519, 0.9611]], "relaxed_in": "r²SCAN+U (U = 1 eV on Cr)", "starting_structure": "a calculated one from the Materials Project"}, "values": {"band_gap_eV": 2.8, "gap_type": "between opposite spins", "valence_top_at": "near k = (−0.47, 0.31, 0.3)", "conduction_bottom_at": "zone-boundary point k = (0, 0.5, 0)", "least_direct_gap_eV": 2.81, "least_direct_gap_at": "near k = (−0.38, 0.35, 0.11)", "sizes_of_the_largest_moments_within_atomic_spheres_μB": {"Cr": 3.12}}, "ground_state": {"method": "r²SCAN+U", "program": "dft", "energy_above_hull_meV_per_atom": 45, "band_gap_eV": 1.33, "magnetic_order": "ferrimagnetic", "kind_of_order_is_decided_in_this_method": false}, "notes_on_the_results": {"notes": ["The valence top is in the majority spin, and the conduction bottom in the other.", "The remaining notes are on the crystal's structure and ground state.", "The magnetic order is undecided, since the lowest states are too close to rank with confidence.", "The gap depends on the order: in r²SCAN+U and on the same k-points, another state, with opposed spins and no net moment, has a gap that is 0.06 eV narrower.", "In its magnetic order, a distortion shifts atoms by up to 0.01 Å, which is averaged out in the structure that is given."]}, "run_times": {"this_property": ["HSE06 single point with band energies (25 atoms, 36 k-points, bands at 9 k-points, spin-polarised): 3.2 min on 16 vCPUs (AMD EPYC)."]}}